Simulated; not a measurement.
{"material": "amorphous SiO₂/largely crystalline HfO₂ with an oxide layer of 75% Ga and 25% La", "family": "dipole layers between amorphous silica and largely crystalline hafnia", "design": {"dopant": "Ga", "codopant": "La", "share": 25}, "added_cations_1e14_per_cm2": {"Ga": 5.44, "La": 1.81}, "method": "Learned potentials made this structure. NEP89 quenched the two films, and PET-MAD relaxed them, and then, with every mass set to 25 u, melted the middle of the stack at 5000 K, held it at 3200 K for 4.5 ps, cooled it to 1400 K in 9 ps and then to 100 K, and relaxed it. r²SCAN at 500 eV (PAW, Γ point, dipole correction) then relaxed it for up to 12 steps, towards 0.12 eV/Å. Atoms tagged 0 stayed where the potentials put them, and those tagged 2 moved as one body. The undoped stacks' and crystalline oxides' values were calculated beforehand in the DFT code, with the same PAW files. A threshold shift is the vacuum step of a blank, which is the same stack with a layer of HfO₂, less this stack's.", "check_against_measurements": "This method missed its check: for six elements, differences between mean shifts were 0.32 V off, where 0.25 was allowed and predicting no change gives 0.44. That supports a large change's direction, and not its size. The other quantities are unchecked. No measured shift was compared for Ga.", "limits": "There is no silicon channel, gate metal or fixed charge, and the layer was put at the interface by hand. The potentials have no explicit long-range electrostatics. PET-MAD's energies favour large dipoles more than r²SCAN's do, so it probably exaggerates differences between layers. The slab's free faces can set its gap. The melt's height is fixed by an assumed volume for each oxide, which the added thickness mostly repeats.", "note": "This is one small glass. Its step scatters from glass to glass by 0.6 to 1.2 V, depending on the layer, so only the mean of many is a prediction. A state's shares are as the DFT code divides it among the atoms, and another division would give other shares.", "zero_of_the_shifts": "The blank only adds HfO₂ to HfO₂, which should shift nothing, yet its vacuum step lies 0.26 ± 0.05 V from that of the stack with no layer, for an unknown cause. So the zero of these shifts is unsure by about that much, and those from the blank were mostly more negative than the measured ones. This layer's mean shift is negative from the blank and positive from the stack with no layer, so the calculation doesn't show which way it moves a threshold.", "threshold_shift_of_all_cells_V": {"mean": -0.151, "standard_error": 0.07, "cells": 128, "mean_from_the_stack_with_no_layer": 0.114}, "r2SCAN": {"vacuum_step_hafnia_less_silica_eV": -2.051, "slab_gap_eV": 3.811, "highest_filled_state_shares": {"O": 0.94, "Si": 0.01, "Hf": 0.01, "Ga": 0.02, "La": 0.02}, "lowest_empty_state_shares": {"O": 0.45, "Si": 0.01, "Hf": 0.49, "Ga": 0.05, "La": 0.01}, "threshold_shift_V": -0.334, "largest_force_left_eV_per_angstrom": 0.258, "dopants": {"Ga": {"effective_coordination_number": 4.11, "oxygen_bond_angstrom": 1.877, "share_of_its_oxygens_on_Si": 0.47, "share_of_its_oxygens_on_Hf": 0.37}, "La": {"effective_coordination_number": 3.41, "oxygen_bond_angstrom": 2.311, "share_of_its_oxygens_on_Si": 0.75, "share_of_its_oxygens_on_Hf": 0.12}}, "Si_O_Si_bridges": 40, "oxygens_on_one_Si": 17, "O_O_bonds": 0}, "structure_from_the_learned_potentials": {"cell_angstrom": [10.5, 10.5, 29.0], "elements": "O Si Si Si O O O Si O O O Si Si O Si O Si Si Si O Si O O Si O O O Si Si O O O O O Si O O Si O O Si O O O O Si O O Si O O O O Si O Si O O O Si Si O O Si O O O O O O O O Hf O O Hf O O O O Hf O O Hf Hf O Hf O O O Hf O Hf O O O O O Hf O Hf O O O Hf O O Hf O O Hf Hf O O Hf O O O O Hf Hf O O O O Hf O Hf O O Hf O O O Hf O O O Hf O Hf O O Hf Ga O Ga O Ga O O O O Ga La O O O O La O Ga O Ga", "tags": "11100011111001000110111001011001110001011000001100101011000001110010000121212211121221122211111221212111221211112122221122111122221211222222112111111111111111111111", "positions_angstrom": [[0.114, 2.317, 12.141], [3.684, 4.522, 11.398], [6.614, 7.067, 9.303], [1.159, 3.825, 6.093], [6.919, 7.622, 6.109], [6.469, 1.469, 6.33], [0.016, 4.136, 10.069], [0.593, 3.739, 11.558], [5.572, 7.768, 10.4], [7.11, 0.26, 11.088], [3.21, 8.618, 11.116], [8.874, 3.632, 6.418], [10.361, 4.846, 8.594], [2.401, 9.304, 15.61], [3.841, 4.795, 5.897], [1.033, 4.197, 7.68], [7.846, 0.888, 7.007], [8.114, 1.118, 10.112], [3.277, 10.043, 10.304], [4.77, 3.497, 5.498], [10.23, 4.782, 14.203], [9.688, 0.669, 10.242], [10.24, 7.016, 19.261], [8.081, 8.376, 6.992], [1.217, 0.791, 8.33], [9.954, 3.246, 14.683], [1.856, 8.238, 7.51], [5.786, 8.422, 13.675], [0.459, 0.004, 9.526], [8.982, 2.022, 6.712], [10.392, 9.069, 8.962], [5.73, 1.959, 12.655], [3.391, 6.131, 11.155], [10.454, 4.875, 12.571], [2.26, 1.358, 7.227], [3.602, 4.779, 7.496], [3.718, 9.927, 8.72], [8.049, 6.631, 16.488], [2.317, 4.683, 5.304], [7.9, 2.655, 10.473], [5.745, 0.541, 11.931], [7.567, 8.204, 8.552], [1.594, 2.268, 6.078], [10.159, 4.002, 5.467], [4.715, 6.122, 5.575], [6.066, 3.047, 6.381], [3.377, 6.6, 15.566], [5.629, 9.898, 13.065], [0.318, 7.854, 7.986], [0.245, 6.421, 8.76], [1.722, 10.447, 10.561], [8.157, 9.908, 6.451], [9.459, 5.932, 16.925], [4.162, 3.597, 8.438], [2.217, 3.879, 11.681], [4.313, 7.453, 11.324], [7.372, 3.883, 5.856], [3.384, 2.216, 8.039], [7.768, 0.681, 8.593], [3.17, 9.232, 7.344], [5.41, 7.195, 6.585], [4.183, 3.904, 9.988], [7.33, 5.904, 10.115], [1.198, 10.449, 15.686], [5.585, 6.609, 8.1], [2.811, 0.039, 6.45], [4.407, 0.46, 10.982], [9.612, 7.793, 6.865], [8.996, 4.578, 7.741], [4.389, 8.449, 6.653], [5.712, 3.369, 7.953], [9.446, 1.624, 19.506], [4.261, 0.16, 23.267], [4.902, 4.447, 12.423], [5.733, 0.162, 21.882], [2.975, 0.352, 19.44], [2.968, 8.918, 23.639], [8.254, 7.16, 21.688], [8.352, 8.063, 15.647], [10.093, 4.073, 19.132], [3.195, 6.987, 19.577], [8.257, 3.661, 21.689], [9.467, 9.252, 19.448], [4.261, 3.661, 23.27], [6.845, 5.414, 22.174], [6.984, 8.93, 20.099], [0.328, 2.188, 18.103], [5.728, 7.162, 21.88], [0.162, 1.911, 23.69], [0.162, 8.912, 23.692], [7.98, 0.169, 19.466], [8.93, 5.734, 14.416], [3.175, 3.768, 19.395], [1.165, 0.249, 18.633], [1.768, 3.936, 17.626], [3.008, 0.162, 21.681], [5.409, 8.91, 23.695], [1.147, 5.302, 14.893], [9.513, 3.661, 23.27], [4.458, 5.33, 19.829], [1.595, 5.416, 22.168], [3.775, 9.738, 18.046], [3.884, 3.462, 14.828], [7.355, 5.502, 19.9], [1.598, 1.913, 22.167], [0.477, 7.164, 21.877], [7.446, 7.247, 17.934], [6.848, 1.911, 22.175], [6.956, 1.836, 20.082], [1.885, 2.201, 19.917], [3.972, 8.333, 16.566], [8.332, 7.459, 19.684], [5.733, 3.662, 21.883], [1.891, 5.422, 19.909], [1.597, 8.914, 22.166], [0.482, 0.163, 21.876], [0.16, 5.413, 23.693], [5.406, 5.412, 23.696], [10.436, 7.965, 13.39], [2.93, 4.689, 15.896], [9.511, 7.162, 23.27], [8.259, 0.155, 21.689], [4.3, 4.31, 17.484], [1.259, 1.39, 16.421], [6.11, 2.052, 15.948], [0.632, 8.815, 18.482], [3.006, 3.664, 21.686], [9.516, 0.159, 23.269], [8.22, 5.414, 23.643], [8.222, 1.914, 23.644], [0.441, 5.535, 18.148], [2.966, 5.417, 23.639], [6.754, 5.679, 16.304], [1.918, 7.189, 17.904], [6.847, 8.912, 22.173], [3.002, 7.171, 21.684], [0.481, 3.664, 21.877], [2.97, 1.914, 23.638], [4.258, 7.163, 23.268], [5.41, 1.911, 23.696], [5.974, 5.604, 18.239], [4.633, 7.198, 18.14], [8.22, 8.911, 23.646], [8.222, 3.363, 19.489], [8.662, 9.933, 16.096], [0.858, 0.213, 14.133], [8.798, 7.484, 13.852], [9.038, 2.66, 17.204], [8.077, 2.56, 15.594], [7.148, 7.715, 13.205], [7.283, 3.496, 14.178], [4.586, 7.527, 12.949], [6.662, 3.666, 18.262], [10.246, 1.612, 13.784], [1.973, 7.59, 13.705], [2.087, 8.819, 20.012], [5.418, 8.555, 15.255], [0.015, 9.547, 16.538], [4.196, 1.991, 18.802], [7.198, 4.276, 11.778], [7.731, 10.423, 17.544], [5.528, 2.897, 14.229], [8.751, 0.861, 14.867], [5.349, 2.62, 17.466]]}, "structure_after_r2SCAN": {"cell_angstrom": [10.5, 10.5, 29.0], "elements": "O Si Si Si O O O Si O O O Si Si O Si O Si Si Si O Si O O Si O O O Si Si O O O O O Si O O Si O O Si O O O O Si O O Si O O O O Si O Si O O O Si Si O O Si O O O O O O O O Hf O O Hf O O O O Hf O O Hf Hf O Hf O O O Hf O Hf O O O O O Hf O Hf O O O Hf O O Hf O O Hf Hf O O Hf O O O O Hf Hf O O O O Hf O Hf O O Hf O O O Hf O O O Hf O Hf O O Hf Ga O Ga O Ga O O O O Ga La O O O O La O Ga O Ga", "tags": "11100011111001000110111001011001110001011000001100101011000001110010000121212211121221122211111221212111221211112122221122111122221211222222112111111111111111111111", "positions_angstrom": [[0.188, 2.58, 12.157], [3.725, 4.685, 11.344], [6.605, 7.118, 9.275], [1.159, 3.825, 6.093], [6.919, 7.622, 6.109], [6.469, 1.469, 6.33], [0.01, 4.212, 10.078], [0.61, 4.012, 11.575], [5.66, 7.944, 10.336], [7.072, 0.35, 11.072], [3.377, 8.788, 11.165], [8.874, 3.632, 6.418], [10.361, 4.846, 8.594], [2.64, 10.073, 15.577], [3.841, 4.795, 5.897], [1.033, 4.197, 7.68], [7.846, 0.888, 7.007], [8.142, 1.12, 10.093], [3.317, 10.171, 10.265], [4.77, 3.497, 5.498], [10.264, 5.194, 14.132], [9.702, 0.639, 10.291], [10.465, 7.595, 19.035], [8.081, 8.376, 6.992], [1.217, 0.791, 8.33], [9.853, 3.692, 14.61], [1.856, 8.238, 7.51], [5.874, 8.692, 13.53], [0.456, -0.001, 9.524], [8.982, 2.022, 6.712], [10.392, 9.069, 8.962], [5.831, 2.152, 12.574], [3.583, 6.269, 10.957], [10.341, 5.155, 12.487], [2.26, 1.358, 7.227], [3.602, 4.779, 7.496], [3.718, 9.927, 8.72], [8.374, 7.03, 16.098], [2.317, 4.683, 5.304], [8.02, 2.674, 10.355], [5.697, 0.752, 11.841], [7.567, 8.204, 8.552], [1.594, 2.268, 6.078], [10.159, 4.002, 5.467], [4.715, 6.122, 5.575], [6.066, 3.047, 6.381], [3.331, 7.245, 15.307], [5.344, 10.103, 12.93], [0.318, 7.854, 7.986], [0.245, 6.421, 8.76], [1.727, 10.427, 10.581], [8.157, 9.908, 6.451], [9.761, 6.424, 16.728], [4.162, 3.597, 8.438], [2.214, 4.224, 11.732], [4.458, 7.563, 11.295], [7.372, 3.883, 5.856], [3.384, 2.216, 8.039], [7.768, 0.681, 8.593], [3.17, 9.232, 7.344], [5.41, 7.195, 6.585], [4.113, 3.889, 9.992], [7.35, 5.978, 10.076], [1.294, 10.997, 15.597], [5.585, 6.609, 8.1], [2.811, 0.039, 6.45], [4.359, 0.734, 10.867], [9.612, 7.793, 6.865], [8.996, 4.578, 7.741], [4.389, 8.449, 6.653], [5.712, 3.369, 7.953], [9.699, 2.155, 19.266], [4.535, 0.768, 23.009], [4.956, 4.58, 12.358], [6.007, 0.769, 21.624], [3.243, 0.928, 19.203], [3.242, 9.525, 23.381], [8.528, 7.767, 21.429], [8.613, 8.548, 15.335], [10.336, 4.621, 18.905], [3.478, 7.608, 19.336], [8.531, 4.268, 21.43], [9.697, 9.837, 19.231], [4.535, 4.268, 23.011], [7.119, 6.021, 21.915], [7.209, 9.498, 19.839], [0.533, 2.777, 17.93], [6.002, 7.769, 21.621], [0.436, 2.518, 23.432], [0.436, 9.519, 23.434], [8.195, 0.734, 19.227], [9.065, 6.307, 14.387], [3.414, 4.375, 19.158], [1.506, 0.847, 18.235], [1.994, 4.495, 17.417], [3.282, 0.769, 21.423], [5.683, 9.517, 23.437], [1.207, 5.535, 14.781], [9.787, 4.268, 23.012], [4.681, 5.932, 19.591], [1.869, 6.023, 21.91], [4.056, 10.164, 17.986], [3.945, 3.88, 14.732], [7.586, 6.094, 19.624], [1.872, 2.52, 21.908], [0.751, 7.772, 21.619], [7.771, 7.743, 17.584], [7.122, 2.518, 21.917], [7.201, 2.419, 19.822], [2.088, 2.792, 19.686], [4.099, 8.815, 16.362], [8.542, 8.025, 19.38], [6.007, 4.269, 21.624], [2.144, 6.04, 19.674], [1.871, 9.521, 21.907], [0.756, 0.77, 21.618], [0.434, 6.02, 23.434], [5.68, 6.02, 23.437], [10.588, 8.318, 12.937], [3.036, 5.269, 15.634], [9.785, 7.769, 23.011], [8.533, 0.762, 21.431], [4.47, 4.949, 17.223], [1.107, 2.027, 16.06], [6.207, 2.53, 15.732], [0.863, 9.397, 18.308], [3.28, 4.271, 21.427], [9.79, 0.766, 23.01], [8.494, 6.021, 23.385], [8.496, 2.521, 23.386], [0.705, 6.099, 17.974], [3.24, 6.025, 23.38], [7.035, 6.106, 16.04], [2.18, 7.819, 17.702], [7.121, 9.519, 21.914], [3.276, 7.778, 21.425], [0.755, 4.271, 21.619], [3.244, 2.522, 23.38], [4.532, 7.77, 23.01], [5.684, 2.518, 23.437], [6.235, 6.186, 17.938], [4.891, 7.73, 17.864], [8.494, 9.518, 23.387], [8.41, 3.916, 19.12], [8.777, 10.343, 15.905], [0.923, 0.506, 14.006], [8.963, 7.985, 13.519], [9.036, 3.254, 17.118], [8.091, 3.044, 15.451], [7.312, 8.285, 12.951], [7.307, 3.95, 13.974], [4.797, 7.601, 12.889], [6.741, 4.228, 18.056], [10.3, 2.012, 13.816], [2.062, 8.823, 13.359], [2.27, 9.436, 19.814], [5.626, 8.862, 15.122], [0.165, 10.03, 16.387], [4.35, 2.57, 18.518], [7.356, 4.331, 11.6], [7.903, 10.91, 17.338], [5.53, 3.364, 13.958], [8.812, 1.3, 14.743], [5.446, 3.248, 17.166]]}, "run_times": ["melt and quench of 2 cells with the learned potential PET-MAD, 64 runs (164 atoms): 2,254 to 5,695 s each on 4 vCPUs (AMD EPYC, Intel Xeon).", "r²SCAN relaxation, 128 runs (164 atoms): 129 to 1,368 s each on 16 vCPUs (AMD EPYC, Intel Xeon).", "HSE06 single point, 4 runs (164 atoms): 398 to 776 s each on 16 vCPUs (AMD EPYC)."]}